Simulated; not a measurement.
{"formula": "MgO", "space_group": "Fm-3m", "property": "a dopant's or impurity's charge states, levels and formation energy", "of": {"defect": "interstitial Li"}, "series": ["Guests between the atoms in MgO (Fm-3m)", "Li between the atoms in different crystals"], "results": {"r²SCAN": {"method": {"name": "r²SCAN supercell at one k-point, searched from several starting structures in PBEsol, corrected for its size, and set against HSE06's band edges, with the energies of the states that are stable or nearly so from a larger supercell of 160 atoms", "program": "VASP 6.6.1 for the supercells and the alignment of the band edges, and our DFT code for the host's permittivities, gap in HSE06 and competing phases, with our own scripts for the search, the relaxations and the size correction", "known_error": "As it's run here, against 10 measured levels of interstitials (all in Si or Ge), this method was 0.08 eV off on average, or 7% of the gap (18% at worst), where guessing mid-gap is 27% off. Any that it didn't find in the gap (2) count as at its edge. That passed our mark. The tests of the method as it's run here weren't blind: the calculation, and our rules for which values count, were refined after results on those cases had been seen, though nothing was fitted to them. Formation energies were checked only for 8 interstitial 3d metals in Si, and were 0.43 eV (16%) from measured ones on average, and mostly too low.", "formation_energies": "They are VASP's, all lowered by 0.06 eV, which is our DFT code's difference from it on single points at a charge of +1, each with its own elements. That is because VASP's PAW files here are lighter."}, "values": {"host_band_gap_in_HSE06_eV": 6.54, "stable_charges": [1, 0], "transition_levels": [{"charges": "+1/0", "rests_on": "a hydrogen-like model with r²SCAN's band mass", "above_valence_band_eV": 6.49, "below_conduction_band_eV": 0.05, "kind": "shallow donor"}], "formation_energy_with_fermi_level_at_valence_band_top_eV": {"+1": -1.28, "0": 5.21}, "formation_energy_with_fermi_level_in_mid_gap_eV": 1.99, "growth_for_these_energies": {"favours_the_defect": "most", "chemical_potentials_from_elements_at_0_K_eV": {"Li": -0.04}, "in_equilibrium_with": ["solid LiMg from the Materials Project", "solid Li₂O from the Materials Project"]}}, "bader_charges": {"method": "Bader's partition of r²SCAN's density in our DFT code, on VASP's structures and spins, in units of e. They are usually much smaller than formal charges.", "by_the_cell's_charge": {"+1": {"guest": 0.82, "nearest_neighbours": [{"element": "Mg", "count": 4, "mean_charge": 1.73, "in_the_perfect_crystal": 1.74}, {"element": "O", "count": 4, "mean_charge": -1.73, "in_the_perfect_crystal": -1.74}]}}}, "second_code": {"method": "Our DFT code repeated the stable states in r²SCAN as single points on VASP's structures and spins, with its own PAW files and its own energies of the elements. It then searched each for a lower electronic state, with the spin free and the atoms held. The structures, the band edges, any change in a larger supercell and any hydrogen-like estimate are taken from the first calculation, so those aren't checked.", "formation_energy_from_the_elements_in_mid_gap": {"VASP_eV": 2.01, "dft_eV": 1.95, "difference_as_percent": -2.9}, "search_by_charge": {"+1": "It found no state more than 0.05 eV lower."}}}, "HSE06": {"method": {"name": "HSE06 supercell at one k-point, with the atoms relaxed from where r²SCAN left them after a search in PBEsol, and corrected for its size, with r²SCAN's changes of energy in a larger supercell of 160 atoms", "program": "Our DFT code, after the semilocal runs in VASP 6.6.1, with our own scripts for the search, the relaxations and the size correction", "known_error": "As it's run here, against 9 measured levels of interstitials (all in Si or Ge), this method was 0.13 eV off on average, or 12% of the gap (28% at worst), where guessing mid-gap is 26% off. Any that it didn't find in the gap (2) count as at its edge. That missed our pass mark, since it lacked over a fifth of the levels. It gave no value for 1 more. The tests of the method as it's run here weren't blind: the calculation, and our rules for which values count, were refined after results on those cases had been seen, though nothing was fitted to them."}, "values": {"host_band_gap_eV": 6.54, "stable_charges": [1, 0], "transition_levels": [{"charges": "+1/0", "rests_on": "a hydrogen-like model with r²SCAN's band mass", "above_valence_band_eV": 6.49, "below_conduction_band_eV": 0.05, "kind": "shallow donor"}]}}, "DD-RSH-CAM": {"method": {"name": "DD-RSH-CAM supercell at one k-point, with the atoms relaxed from where r²SCAN left them after a search in PBEsol, and corrected for its size, with r²SCAN's changes of energy in a larger supercell of 160 atoms", "program": "Our DFT code, after the semilocal runs in VASP 6.6.1, with our own scripts for the search, the relaxations and the size correction", "known_error": "As it's run here, against 9 measured levels of interstitials (all in Si or Ge), this method was 0.23 eV off on average, or 20% of the gap (54% at worst), and mostly too high, where guessing mid-gap is 26% off. Any that it didn't find in the gap (2) count as at its edge. That missed our pass mark, since it lacked over a fifth of the levels. It gave no value for 1 more. The tests of the method as it's run here weren't blind: the calculation, and our rules for which values count, were refined after results on those cases had been seen, though nothing was fitted to them."}, "values": {"host_band_gap_eV": 8.53, "stable_charges": [1, 0], "transition_levels": [{"charges": "+1/0", "rests_on": "a hydrogen-like model with r²SCAN's band mass", "above_valence_band_eV": 8.47, "below_conduction_band_eV": 0.05, "kind": "shallow donor"}]}}}, "agreement": "The functionals r²SCAN, HSE06 and DD-RSH-CAM agree that this defect can turn positive (a donor level), and that it is stable at a charge of +1 and 0. A level counts here however deep it is, and needn't dope the crystal. The one level that can be compared is (+1/0): r²SCAN, HSE06 and DD-RSH-CAM make it shallow by the same hydrogen-like model, and differ by under 1% of the gap. These results aren't independent: the hybrids start from r²SCAN's structures and spins, or from each other's, and try no other charge, and r²SCAN takes HSE06's band edges.", "formation_energy_from_the_elements_in_mid_gap": {"about": "The guest comes from its element at 0 K, and any atom that it replaces returns to its own, so no compound limits their chemical potentials. The Fermi level is in the middle of HSE06's gap, and each method has its own lowest charge there. The elements have r²SCAN's structures and magnetic orders in each method, but for weak moments and moves worth under 0.05 eV, and any change that r²SCAN found in a larger supercell is added in each. Unless it's noted otherwise, the r²SCAN and rev-vdW-DF2 values are VASP's, shifted by our DFT code's difference from it on single points in r²SCAN. The HSE06 value comes from the same code and supercells as its levels, with no dispersion forces. The rev-vdW-DF2 value comes from single points in VASP on r²SCAN's structures and spins, at each charge within 0.5 eV of the lowest in r²SCAN. HSE06's and rev-vdW-DF2's formation energies haven't been checked against measurements.", "r²SCAN": {"program": "VASP, shifted towards our DFT code", "charge": 1, "energy_eV": 1.95}, "HSE06": {"program": "our DFT code", "charge": 1, "energy_eV": 1.96, "by_charge_with_fermi_level_at_valence_band_top_eV": {"+1": -1.31}}, "rev-vdW-DF2": {"program": "VASP, shifted towards our DFT code", "charge": 1, "energy_eV": 2.06}, "agreement": {"on_the_sign": "they agree", "spread_eV": 0.11, "spread_as_percent_of_the_mean_size": 6}}, "explaining_quantities": {"about": "These are for the first supercell, and the charges that came out stable, except those whose energy is only an estimate. Each functional relaxes from the last one's structure, and stops once it's predicted to gain under 8 meV more (16 in r²SCAN, after its first step), so distances may be a few hundredths of an Å off its own minimum, or still the last one's. One k-point can split bonds that should be equal, by as much as 6% for a soft centre in a narrow gap, and so a splitting of that size doesn't show a real distortion. A guest's move off its site may be false too. Orbitals are Kohn–Sham ones at the supercell's one k-point, which misses the band edges, and count from that functional's own valence-band top with no correction for the cell's charge, so they aren't transition levels. The nearest atoms needn't all be bonded.", "host_band_edges_on_r²SCAN's_structure_with_the_mean_potentials_aligned": {"r²SCAN": {"valence_band_top_eV": 0.0, "conduction_band_bottom_eV": 5.66}, "HSE06": {"valence_band_top_eV": -0.84, "conduction_band_bottom_eV": 5.7}}, "host_static_permittivity_in_r²SCAN_principal_values": [9.8, 9.8, 9.8], "r²SCAN": {"moments_and_shares": "within VASP's atomic spheres", "by_charge": {"+1": {"no_atom_moved_in_this_functional": true, "nearest_atoms_Å": {"O": [1.78, 1.78, 1.78, 1.78], "Mg": [2.07, 2.07, 2.07, 2.07]}, "largest_move_of_a_host_atom_Å": 0.25, "the_cell's_moment_μB": 0, "highest_filled_orbital": {"eV": -0.23, "percent_on_the_guest": 0}, "lowest_empty_orbital": {"eV": 6.23, "percent_on_the_guest": 1}}}}, "HSE06": {"moments_and_shares": "Hirshfeld's and Voronoi's, in our DFT code", "by_charge": {"+1": {"no_atom_moved_in_this_functional": true, "nearest_atoms_Å": {"O": [1.78, 1.78, 1.78, 1.78], "Mg": [2.07, 2.07, 2.07, 2.07]}, "largest_move_of_a_host_atom_Å": 0.25, "the_cell's_moment_μB": 0, "highest_filled_orbital": {"eV": -0.24, "percent_on_the_guest": 0}, "lowest_empty_orbital": {"eV": 7.14, "percent_on_the_guest": 0}}}}, "DD-RSH-CAM": {"moments_and_shares": "Hirshfeld's and Voronoi's, in our DFT code", "by_charge": {"+1": {"nearest_atoms_Å": {"O": [1.78, 1.78, 1.78, 1.78], "Mg": [2.07, 2.07, 2.07, 2.07]}, "largest_move_of_a_host_atom_Å": 0.25, "the_cell's_moment_μB": 0, "highest_filled_orbital": {"eV": -0.23, "percent_on_the_guest": 0}, "lowest_empty_orbital": {"eV": 9.21, "percent_on_the_guest": 0}}}}}, "structure": {"host": {"relaxed_in": "r²SCAN", "relaxed_by": "our DFT code", "cell": {"a": 4.204}, "sites": [["Mg", "4a", 0, 0, 0], ["O", "4b", 0.5, 0.5, 0.5]], "starting_structure": "a measured one from the Crystallography Open Database"}, "defect_in_r²SCAN": {"supercell_vectors_Å": [[-6.306, 4.204, 6.306], [-6.306, -6.306, 4.204], [6.306, 4.204, 6.306]], "the_16_nearest_atoms_from_the_guest_by_charge_Å": {"+1": [["O", -1.03, 1.03, 1.03], ["O", 1.03, 1.03, -1.03], ["O", -1.03, -1.03, -1.02], ["O", 1.03, -1.03, 1.03], ["Mg", 1.2, 1.19, 1.19], ["Mg", -1.2, -1.2, 1.19], ["Mg", -1.2, 1.19, -1.19], ["Mg", 1.2, -1.2, -1.19], ["Mg", -1.05, 1.05, 3.15], ["Mg", -1.05, -1.05, -3.15], ["Mg", 1.05, 3.15, -1.05], ["Mg", 1.05, -3.16, 1.05], ["Mg", -1.05, 3.16, 1.04], ["Mg", -3.16, 1.05, 1.04], ["Mg", 3.16, -1.05, 1.05], ["Mg", 1.05, -1.05, 3.16]]}}}, "notes": {"on all the methods": ["Charges from +1 to −1 were calculated, in a supercell of 78 atoms whose images lie 9.9 Å apart. There, at one mean-value k-point, away from Γ, VASP relaxed eight defect structures with PBEsol, and then, with r²SCAN, the best at each charge that the defect held. A relaxation stops, often at its first step in the second functional, once it is predicted to gain under 4 meV more in the first or 8 meV in the second (16 after its first step), and that gain is counted. One that runs out of steps may have up to 50 meV left. The size correction (after Kumagai and Oba) uses a static permittivity of 9.8. Of the structures in PBEsol, 4 began from random places, at a charge of +1. Where PBEsol left other forms near the best there, the lowest few were relaxed in r²SCAN too. That stage found no clearly lower state that is counted.", "At a charge of +1, it has 4 O at 1.78 Å and 4 Mg at 2.07 Å.", "Only its likeliest places and some random ones were calculated, so a lower one may have been missed.", "A guest that takes a host atom's site, and leaves that atom between the others, can count as this defect too, but the search often misses such forms. The values aren't compared with those of the two as separate defects, which may cost less.", "Only the nearest neighbours are listed, so longer bonds may be left out.", "Every value leaves out spin–orbit coupling, which in r²SCAN hardly changes the host's gap.", "The host was relaxed with its symmetry kept. On a coarser k-mesh that both codes took, VASP's gap with the supercell's PAW files differs from our DFT code's in HSE06 by −0.033 eV (−0.5%), and in DD-RSH-CAM by −0.105 eV (−1.2%). The conduction-band bottom is set by our DFT code's gap, so depths below it from VASP's cells would change by as much against VASP's own.", "DD-RSH-CAM's share of exact exchange comes from the electronic permittivity in r²SCAN, and wasn't made self-consistent. Fitted to the screening in the random-phase approximation on r²SCAN's bands, its inverse range is 1.47 Å⁻¹.", "The search can still miss a lower structure. In 91 settled defects of a random sample, twelve further random starting structures at each charge that they held lowered the least energy at some Fermi level by over 0.1 eV in 11, in r²SCAN's first supercell. The median of those falls was 0.4 eV (17% of the gap), and the largest 1.9 eV. Counting unstable charges too, 27 of 424 states fell by over 0.1 eV. This record's values include no such further random structures.", "To scale any error here, 0.1 eV is 1.5% of this crystal's gap in HSE06. The tests and other runs of ours that the methods' notes cite mostly used earlier builds of the programs."], "on r²SCAN": ["Aligned by the mean electrostatic potential, HSE06's valence-band top lies 0.84 eV below r²SCAN's, and its conduction-band bottom 0.04 eV above r²SCAN's, whose gap is 5.66 eV with the supercell's settings. Unless it is said below, a deep level stays put while those edges move, so its depth changes by that edge's shift.", "With r²SCAN, VASP also relaxed the states that are stable or nearly so in a larger supercell, of 160 atoms whose images lie 12.6 Å apart, and corrected them likewise. That changed their energies by −0.02 eV at +1. The results include those changes, while the structures are the first cell's. Any other charge takes the change of the nearest one that was repeated. Counting from the valence-band top, the first cell alone gave (+1/0) shallow, about 0.052 eV from the conduction-band bottom by a hydrogen-like model.", "The level (+1/0) is shallow: no deeper state of its electron was found by a search that began in PBEsol, and a hydrogen-like model with a calculated band mass of 0.37 free-electron masses binds it by roughly 0.052 eV.", "From its element at 0 K, whatever else that would form, it costs 0.04 eV less.", "O₂ is taken as no richer than at 1000 K and 1 bar, and all else is at 0 K. With the Fermi level less than 1.28 eV above the valence-band top its energy is below zero, so it would form until it had pushed the Fermi level back.", "HSE06 often makes so wide a gap too narrow, by a few tenths of an eV or, in the widest, by over 2 eV, so levels may lie further from one edge or both than is given, and one just inside the true gap may be missed. The edges' error also passes into the formation energies of charged states, and of those with a shallow or localised carrier.", "The chemical potentials rest on energies at 0 K in r²SCAN, by our DFT code, of the elements, the host and any competing phases, each relaxed within its symmetry and searched for lower magnetic states in small cells. Those phases were picked from lists of known and predicted crystals by earlier calculations and learned potentials' estimates, so one may have been missed. Unmeasured cells that seem to be only the host with a little of the guest weren't counted.", "The potentials depend on a compound of which our lists have no measured structure. If it isn't really so stable, the defect would usually cost less."], "on HSE06": ["Our DFT code then relaxed the perfect cell and two of the defect's structures in HSE06, on the same lattice. The perfect cell's atoms hardly moved. The valence-band top is the perfect cell's highest level, moved by HSE06's step from its k-point to the true top, and the gap of 6.5 eV is HSE06's by our DFT code.", "At each structure's end our DFT code searched for a lower electronic state, with the net spin free. The atoms were held in that search, so it can miss a state that is lower only once they have moved. For the states that count it found none more than 0.03 eV lower.", "With r²SCAN, VASP also relaxed the states that are stable or nearly so in a larger supercell, of 160 atoms whose images lie 12.6 Å apart, and corrected them likewise. That changed their energies by −0.02 eV at +1. HSE06 wasn't run in that cell, and its energies at those charges are given the same changes. Any other charge takes the change of the nearest one that was repeated.", "As the Fermi level rises through the gap, the defect's charge goes from +1 to 0. (+1/0) is shallow: no deeper state of its electron was found, and a hydrogen-like model with a calculated band mass of 0.37 free-electron masses binds it by roughly 0.052 eV. No negative state was found to be stable in the gap.", "Counting from the valence-band top, the study from r²SCAN's energies, in the same gap, has (+1/0) shallow, about 0.052 eV from the conduction-band bottom by a hydrogen-like model.", "In HSE06 some of the charge is in a band at a charge of 0, so that state is left out.", "The defect's own relaxation in HSE06 gained 0.00 eV at +1.", "These further numbers aren't settled. A state at a charge of 0 isn't counted, since some of the charge is in a band. If it is counted, then by HSE06's own states, at +1 and 0, (+1/0) lies 0.28 eV inside the conduction band. The energy of so spread an electron depends on the cell. At its one k-point, the perfect crystal's lowest empty level lies 0.71 eV above the conduction-band bottom, and the electron gains up to 0.18 eV by exchange with itself.", "A shallow level's depth isn't the hybrid's own, since the model takes the mass and permittivity that the study in r²SCAN used. HSE06 often makes so wide a gap too narrow, by a few tenths of an eV or, in the widest, by over 2 eV, so levels may lie further from one edge or both than is given, and one just inside the true gap may be missed."], "on DD-RSH-CAM": ["Our DFT code then relaxed the perfect cell and two of the defect's structures in DD-RSH-CAM, on the same lattice. The perfect cell's atoms hardly moved. The valence-band top is the perfect cell's highest level, moved by DD-RSH-CAM's step from its k-point to the true top, and the gap of 8.5 eV is DD-RSH-CAM's by our DFT code. DD-RSH-CAM's share of exact exchange falls from 100% at short range to 33% at long range, which is the inverse of the crystal's electronic permittivity, and is half way between at 0.3 Å.", "At each structure's end our DFT code searched for a lower electronic state, with the net spin free. The atoms were held in that search, so it can miss a state that is lower only once they have moved. For the states that count it found none more than 0.03 eV lower.", "With r²SCAN, VASP also relaxed the states that are stable or nearly so in a larger supercell, of 160 atoms whose images lie 12.6 Å apart, and corrected them likewise. That changed their energies by −0.02 eV at +1. DD-RSH-CAM wasn't run in that cell, and its energies at those charges are given the same changes. Any other charge takes the change of the nearest one that was repeated.", "As the Fermi level rises through the gap, the defect's charge goes from +1 to 0. (+1/0) is shallow: no deeper state of its electron was found, and a hydrogen-like model with a calculated band mass of 0.37 free-electron masses binds it by roughly 0.052 eV. No negative state was found to be stable in the gap.", "Counting from the valence-band top, the study from r²SCAN's energies, in HSE06's gap of 6.5 eV, has (+1/0) shallow, about 0.052 eV from the conduction-band bottom by a hydrogen-like model.", "In DD-RSH-CAM some of the charge is in a band at a charge of 0, so that state is left out.", "The defect's own relaxation in DD-RSH-CAM gained 0.00 eV at +1.", "These further numbers aren't settled. A state at a charge of 0 isn't counted, since some of the charge is in a band. If it is counted, then by DD-RSH-CAM's own states, at +1 and 0, (+1/0) lies 0.14 eV below the conduction-band bottom. The energy of so spread an electron depends on the cell. At its one k-point, the perfect crystal's lowest empty level lies 0.76 eV above the conduction-band bottom, and the electron gains up to 0.66 eV by exchange with itself.", "A shallow level's depth isn't the hybrid's own, since the model takes the mass and permittivity that the study in r²SCAN used. In our tests on oxides of Zn, Cd or main-group metals, DD-RSH-CAM's gap was usually wider than the measured one, in nine of them by 0.7 eV on average. So this gap may be too wide, and levels may lie nearer one edge or both than is given."]}, "run_times": ["HSE06 single point, with a search for lower states, in our DFT code (78 atoms): 170 s on 8 vCPUs (AMD EPYC).", "HSE06 relaxation, with a search for lower states, in our DFT code (78 atoms): 87 s on 8 vCPUs (AMD EPYC).", "HSE06 band edges of the host in our DFT code (2 atoms): 5 s on 16 vCPUs (AMD EPYC).", "HSE06 relaxation, with a search for lower states, in our DFT code, 2 runs (79 atoms): 12 to 13 s each on one H200.", "DD-RSH-CAM single point, with a search for lower states, in our DFT code (78 atoms): 275 s on 8 vCPUs (AMD EPYC).", "DD-RSH-CAM relaxation, with a search for lower states, in our DFT code (78 atoms): 150 s on 8 vCPUs (AMD EPYC).", "DD-RSH-CAM band edges of the host in our DFT code (2 atoms): 6 s on 16 vCPUs (AMD EPYC).", "DD-RSH-CAM relaxation, with a search for lower states, in our DFT code, 2 runs (79 atoms): 19 to 21 s each on one H200.", "HSE06 single point of a reference in our DFT code (1 atoms): 10 s on 8 vCPUs (AMD EPYC).", "r²SCAN single point, with a search for lower states, in our DFT code, 2 runs (78 to 79 atoms): 38 to 39 s each on 8 vCPUs (AMD EPYC).", "r²SCAN single point of a reference in our DFT code (1 atoms): 3 s on 8 vCPUs (AMD EPYC)."]}